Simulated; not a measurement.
{"material": "amorphous Al₆₀Si₄₀ oxynitride with 31% N", "nominal_atomic_percent": {"Al": 24.27, "N": 18.46, "O": 41.09, "Si": 16.18}, "how_its_cells_were_made": "The learned potential PET-MAD-S 1.6 cooled 6 melts of about 100 atoms (starting temperature 3800 to 4200 K) at 84 to 92 K/ps, with its pressure corrected to DFT's, to 45% of their starting temperature, and then to 300 K in a few ps. VASP, in r²SCAN+rVV10 without spin, then relaxed each glass's atoms and volume at 0 K. Springs kept the hot anions from pairing. So fast a quench leaves more disorder than a real glass has, and the composition may really crystallise or unmix.", "cell": "Number 1 of 6. One cell's values scatter about the glass's.", "atoms_in_the_cell": {"Al": 24, "N": 18, "O": 41, "Si": 16}, "structure": {"method": "A learned potential's quench, last relaxed in r²SCAN+rVV10 by our DFT code.", "cubic_cell_side_angstrom": 10.371, "positions_angstrom": {"Al": [[9.38, 7.89, 0.71], [9.22, 7.14, 8.43], [7.45, 5.2, 3.94], [2.27, 0.96, 5.45], [9.73, 7.28, 3.28], [0.97, 3.19, 7.45], [6.37, 7.47, 8.01], [1.02, 2.6, 0.36], [8.75, 0.63, 0.9], [5.23, 1.11, 6.03], [8.84, 2.1, 8.64], [2.42, 8.49, 8.76], [3.93, 2.72, 7.54], [6.74, 3.63, 6.9], [1.33, 8.05, 6.0], [0.96, 5.94, 0.65], [4.01, 6.99, 6.68], [3.9, 9.24, 4.04], [6.7, 8.54, 2.28], [4.31, 2.95, 2.07], [2.98, 6.28, 4.07], [8.82, 7.12, 5.85], [9.16, 2.33, 3.76], [7.43, 3.1, 1.84]], "N": [[0.97, 9.65, 8.93], [5.32, 7.92, 1.28], [7.51, 0.88, 9.8], [5.88, 2.29, 1.35], [6.64, 0.1, 5.7], [6.34, 9.24, 8.36], [1.07, 9.97, 6.2], [5.07, 2.98, 6.11], [1.76, 0.99, 0.96], [9.78, 6.31, 9.97], [8.85, 10.17, 7.48], [9.18, 0.79, 4.82], [7.89, 2.28, 6.97], [1.39, 0.56, 3.85], [4.77, 10.34, 0.01], [9.15, 5.89, 4.48], [3.35, 9.6, 2.39], [10.0, 1.47, 10.07]], "O": [[8.67, 8.55, 9.49], [0.27, 4.23, 0.82], [4.9, 6.37, 8.14], [5.55, 7.86, 6.23], [9.97, 9.61, 1.01], [6.46, 4.23, 8.49], [3.96, 5.55, 5.44], [3.36, 1.86, 2.99], [1.34, 5.85, 4.4], [0.38, 7.06, 1.86], [1.66, 3.32, 9.12], [5.08, 5.25, 0.45], [6.38, 6.03, 2.8], [2.99, 7.9, 4.91], [0.09, 1.7, 7.56], [8.77, 1.89, 2.1], [3.67, 6.18, 2.52], [7.1, 10.16, 1.62], [10.21, 7.46, 6.9], [9.27, 3.82, 8.9], [3.0, 3.46, 0.87], [0.4, 4.47, 6.44], [2.35, 5.74, 10.03], [5.65, 8.81, 3.84], [3.98, 4.0, 8.69], [3.88, 0.23, 5.26], [2.42, 2.35, 6.63], [7.74, 3.51, 3.56], [0.08, 3.46, 4.03], [8.01, 4.4, 0.85], [2.87, 8.33, 0.04], [7.87, 8.22, 4.94], [4.79, 3.96, 3.48], [3.77, 9.25, 7.99], [6.51, 4.89, 5.46], [8.37, 7.84, 2.21], [0.11, 8.47, 4.41], [6.87, 6.6, 9.52], [4.79, 1.17, 7.85], [7.89, 6.82, 7.29], [2.37, 7.34, 7.32]], "Si": [[0.16, 10.15, 4.65], [0.2, 0.05, 7.61], [0.66, 0.13, 0.02], [6.15, 0.81, 0.61], [0.17, 4.82, 4.87], [5.78, 5.44, 9.31], [4.04, 9.0, 0.94], [7.82, 9.83, 8.81], [4.99, 4.28, 5.02], [6.45, 8.87, 5.28], [2.42, 0.66, 2.47], [9.25, 4.67, 10.26], [4.92, 10.09, 8.69], [2.89, 4.25, 9.83], [5.11, 6.31, 1.76], [8.13, 0.8, 6.19]]}}, "density": {"method": "The volume that VASP's r²SCAN+rVV10 gave after the learned potential's quench.", "known_error": "It was 4% from the measured density (root mean square) in 45 oxide glasses and dense films.", "g_per_cm3": 2.98}, "thermal_conductivity": {"method": "Calculated by the harmonic theory of Allen and Feldman, in r²SCAN+rVV10 without spin, by our plane-wave PAW DFT code. That relaxed the cell's atoms again at its volume, to 0.003 eV/Å, and found its force constants by perturbation theory, at 500 eV and Γ. They were interpolated to 4×4×4 wavevectors, with the long-ranged forces of the Born charges. A mode's diffusivity sums its couplings to the others by the heat flux, and we gave that sum's delta function a Gaussian's standard deviation of 1.6 meV, which is four spacings of the lower half of the modes. The modes have Bose–Einstein statistics, and the structure is frozen at every temperature. Anharmonicity, the long free paths of sound waves, any electrons' heat and a film's interfaces are left out.", "known_error": "It usually reads low, and it failed its check on films. For about 55 bulk oxide glasses at room temperature, it gave a median 0.8 of the measured value, and 0.65 to 1.1 for eight in ten. About a quarter of those were measured as diffusivities, which we multiplied by our own heat capacities. For 19 oxide and nitride films the median was 0.8 too, but that range was 0.5 to 1.6, and it predicted the changes between one laboratory's films no better than assuming none. In–Zn and In–Ga–Zn oxides read 0.45 to 0.75, and no oxide of Hf or Zr could be checked. Other temperatures are nearly unchecked, and the cold values can be much lower still, as Si₃N₄'s was at 100 K.", "at_300_k_w_per_m_k": 1.27, "along_x_y_and_z_at_300_k_w_per_m_k": [1.35, 1.2, 1.28], "by_temperature_w_per_m_k": {"100 K": 0.495, "150 K": 0.78, "200 K": 0.996, "250 K": 1.16, "300 K": 1.27, "400 K": 1.43, "500 K": 1.53, "600 K": 1.58}}, "dielectric_response": {"method": "Perturbation theory in r²SCAN+rVV10 by our DFT code, on a shifted 2×2×2 mesh, with the ions' part from the harmonic modes at Γ. One soft mode can dominate that part in a cell.", "known_error": "These weren't themselves checked against measurements. In 356 oxide cells both constants were a median 2% above those of a method in VASP, whose static constant erred by about 25% against measured oxides. That one was 1.6 to 1.8 times too high for five of nine films with much La or Zr, and only 0.4 to 0.6 of the four highest measured constants, those of Nb₂O₅, SrTa₂O₆, LaLuO₃ and a bismuth borate.", "electronic_dielectric_constant": 3.07, "static_dielectric_constant": 7.76, "mean_born_charges_e": {"Al": 2.79, "N": -2.2, "O": -1.88, "Si": 3.12}}, "run_times": ["r²SCAN+rVV10 relaxation, perturbation theory with a field and Allen–Feldman sums in our DFT code (99 atoms): 454 s on 16 vCPUs (AMD EPYC)."]}